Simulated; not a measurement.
{"formula": "Ba6RhAu2S", "space_group": "R3", "property": "orbital make-up of the electronic states", "method": {"name": "r²SCAN, with Löwdin's projections of the states", "program": "our DFT code", "known_error": "In our tests on 61 crystals, our DFT code and VASP agreed within 0.05 eV on a centre and 1 point on a share nine times in ten, but another choice of orbitals often changes a share by 10 to 60% of itself, and typically moves a centre by 0.1 eV, or by 0.3 for an early metal's d and 0.7 for a metal's p."}, "notes": ["Our DFT code projects the states on free atoms' orbitals, made orthogonal by Löwdin's method, and our own script averages over energy, so counts and shares are approximate.", "A shell's centre is the mean energy of the middle 80% of its filled states, over all its element's atoms, and its marks are the means around their 10% and 90% points. Its count includes its share of the bonds, so a formally empty shell has one too.", "Energies are from the Fermi level, and states are counted down to −12 eV, or −17 for Ba 5p and S 3p. A shell may have gaps between its marks, so its centre is a mean and needn't be a level. Weight in a distant band can pull a mark far out, and the centre too.", "Densities of states are of both spins, and are converged to about 5%, except beside narrow peaks and in dips. Those at the Fermi level are averaged over about 0.1 eV, so beside a steep edge they take in its tail.", "The rest of the states lies in shells that aren't named, such as most elements' outer s, or in no orbital, as between the atoms. Most metals' empty p shells aren't projected on, so their neighbours' counts and shares take in part of that weight.", "The empty d shell of Ba is projected on for the shares, and not for the counts.", "The d shell of Ba is wide enough to take in part of the neighbours' states, so its weight at the Fermi level can be too high.", "These states are calculated without spin–orbit coupling, which would split Au 5d and Ba 5p."], "structure": {"cell": {"a": 7.971, "c": 22.471}, "sites": [["Ba", "9b", 0.0034, 0.6357, 0], ["Ba", "9b", 0.0132, 0.3728, 0.4956], ["Rh", "3a", 0, 0, 0.7409], ["Au", "3a", 0, 0, 0.4319], ["Au", "3a", 0, 0, 0.929], ["S", "3a", 0, 0, 0.2419]], "relaxed_in": "r²SCAN", "starting_structure": "a calculated one from the Alexandria database"}, "values": {"filled_shells": {"Ba 5p": {"electrons_per_atom": 6.0, "centre_eV": -14.17, "lower_mark_eV": -14.4, "upper_mark_eV": -13.9}, "Rh 4d": {"electrons_per_atom": 9.1, "centre_eV": -1.59, "lower_mark_eV": -1.7, "upper_mark_eV": -1.4}, "Au 5d": {"electrons_per_atom": 9.9, "centre_eV": -4.66, "lower_mark_eV": -4.8, "upper_mark_eV": -4.6}, "S 3p": {"electrons_per_atom": 5.5, "centre_eV": -3.29, "lower_mark_eV": -3.6, "upper_mark_eV": -2.8}}, "states_at_the_fermi_level_per_eV_per_atom": 0.73, "mean_states_per_eV_per_atom_in_ranges_from_the_fermi_level": {"−1.5 to 0 eV": 0.7, "−0.3 to 0 eV": 0.73, "0 to 0.3 eV": 0.64, "0 to 1.5 eV": 0.92}, "shares_at_the_fermi_level_percent": {"Ba 5d": 65, "Rh 4d": 2, "S 3p": 1, "Au 5d": 1, "the rest": 31}, "states_at_the_fermi_level_per_eV_per_atom_of_its_element": {"Ba 5d": 0.79, "Rh 4d": 0.15, "Au 5d": 0.022, "S 3p": 0.11}}, "ground_state": {"method": "r²SCAN", "program": "our DFT code", "energy_above_hull_meV_per_atom": 88, "magnetic_order": "none"}, "notes_on_the_results": {"notes": ["Within 1.5 eV of the Fermi level the density of states, per eV and atom and averaged over about 0.1 eV, is highest (2.35) at −1.45 eV. It stays above half of that from −1.78 to −1.27 eV, which reaches beyond those 1.5 eV. Unaveraged, it is under 0.002, as in a gap or a very light band, from about −1.17 to −0.67 eV."]}, "run_times": {"this_property": ["Our DFT code, r²SCAN single point with density of states, 2 runs (10 atoms, 6×6×6 k-mesh, 10×10×10 k-mesh for the density of states): 82 to 87 s each on 16 vCPUs (AMD EPYC).", "Of these, the runs added for the analysis of the shells (methods run: r²SCAN) used 23 vCPU-minutes.", "Of these, the runs added for the analysis of the Fermi level (methods run: r²SCAN) used 22 vCPU-minutes.", "A calculation may also rest on runs that weren't added for it."]}}